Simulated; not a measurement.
{"film": "amorphous In–Ga oxide (In:Ga = 2:1)", "defect": "an oxygen vacancy", "method": "Plane-wave PAW DFT in VASP 6.6.1, with the potentials In_d, Ga_d_GW, Zn, O and H, at 450 eV, in a periodic amorphous cell of about 72 metal atoms, made self-consistent at the one k-point (¼, ¼, ¼). Each run begins with a rough one in PBEsol, which in a charged cell gives a BRMIX warning, as it starts from neutral atoms. Every run is a single point at a structure that r²SCAN relaxed in our DFT code, in a cell that a learned potential had quenched. A defect's structure is a minimum from a search about one site. It needn't be the lowest there, nor its charge the stable one. The cell has one defect for about 100 O, and a uniform background cancels any charge. Its O are matched to the perfect film's by the least movement, which also names any vacant site, and a distance from the defect is from the nearest of that site and its H. r²SCAN and LAK are meta-GGAs, and HSE06 is a screened hybrid. A quadrupole coupling, as NMR sees it, is C_Q = eQV_zz/h, where V_zz is the largest principal value in size of the electric field gradient at the nucleus, with the atoms at rest and no spin. η is that tensor's asymmetry, from 0 to 1, and near 1 the sign of C_Q means little. Q is 2.85783 for ²H, −25.58 for ¹⁷O, 772 for ¹¹⁵In, 107 for ⁷¹Ga and 122 for ⁶⁷Zn, in mb (Pyykkö, Mol. Phys. 116, 1328, 2018), the last good to 8%. The cores are frozen, so their polarisation is left out. The atoms described are any H, any hydroxyl's O, the nearest metal to any H on metal and, where electrons are trapped, the nearby metal or pair of metals whose spheres gain most s electrons in r²SCAN. Beside an H, those must also match the metals that hold the electrons in our DFT code. If that leaves no O or no metal, the most changed one is added, which is that within 4 Å whose 1s level the defect moves most, up or down. In, Ga and Zn count as bonded to O within 2.65, 2.35 and 2.5 Å, and to H within 2.45, 2.2 and 2.25, and H to O within 1.3.", "film's_making": "The film is modelled by 8 cubic, periodic and stoichiometric cells of 180 atoms, with no surface and no hydrogen of their own. A learned potential cooled each from a melt, at 10 K/ps from 1,900 to 700 K, at no pressure. r²SCAN relaxed the cells to zero pressure, though a cube keeps a shear stress of about 1 GPa, and aged them: it put a vacancy (neutral, and +2) or a proton at each O, or a hydride beside each metal atom, relaxed, undid that and relaxed again, and kept any form that was over 0.04 eV lower with no O–O or metal–metal bond. A wider search can still find lower ones. A sputtered or ALD film isn't made so, and its structure may differ.", "known_errors": "Against PySCF's r²SCAN with all electrons in 11 small molecules, the gradients at In, Ga and Zn were on average 10 to 12% too small with the usual potentials, and 2 to 4% with semicore ones, which free the next s and p shells. With either they were about 4% too small at O, and 3% too large at H. In four cells of amorphous InGaZnO₄, semicore potentials raised In's by 10%, Ga's by 9% and Zn's by 4%. No value here is corrected for that. In five defects' cells with the usual potentials, a cutoff of 600 eV or four k-points moved an element's in r²SCAN by under 1% on average. No larger cell was tried, and no second code has repeated a film.", "lab_check": "Against seven measured couplings of Zn, Ga and O in crystalline oxides and hydroxides, r²SCAN's median miss was 20%, which misses our bar of 15%, LAK's 20% and HSE06's 18%. r²SCAN's were 20 to 26% too small at three Ga, 43% at the one Zn, and up to 17% too large at three O. With semicore potentials, which we tried afterwards, its median miss was 18%. We found none at In or H, or in a film.", "series": "Quadrupole couplings: oxygen vacancies in amorphous In–Ga oxide (In:Ga = 2:1)", "cell": {"name": "cell 4, site 86", "atoms_with_no_defect": "In48 Ga24 O108", "side_Å": 13.19, "film's_density_g/cm³": 6.44}, "charge": "0", "metals_about_the_vacant_site_in_the_perfect_film": "In2Ga2", "atoms_within_4_Å_of_the_defect_or_described_below,_by_their_numbers_in_this_cell,_xyz_in_Å": "the vacant site: 0.00 0.00 0.00; Ga 66: -0.24 1.53 -0.08; In 45: -1.04 -1.13 1.37; Ga 57: -0.90 -0.88 -1.82; O 126: -0.30 -2.20 -0.69; In 11: 1.91 -1.41 -0.01; O 94: 0.75 -0.40 -2.58; O 79: -2.53 -0.37 -1.15; O 83: 1.01 -2.02 1.76; O 177: 0.72 2.54 1.23; O 125: 1.18 2.30 -1.42; O 142: -1.50 2.19 -1.50; O 175: -0.22 -0.01 3.07; O 154: -1.92 2.22 1.31; O 76: 3.01 -0.03 -1.17; O 127: 2.74 0.06 1.84; Ga 64: 2.02 1.03 -2.48; Ga 54: 1.54 -0.63 3.09; O 81: -3.11 -0.72 1.77; In 41: 2.80 2.13 1.54", "about_this_form": ["This form is a minimum in r²SCAN, but not in HSE06. Relaxing it in HSE06 in our DFT code led to another structure, with a move of 0.6 Å. All values here, HSE06's included, are at r²SCAN's structure.", "In r²SCAN this form's highest filled level lies 0.3 to 0.7 eV under the conduction edge. "], "nuclei": [{"nucleus": "¹⁷O of atom 126", "is": "the most changed O within 4 Å", "neighbours_(and_how_many_O_each_metal_has)": "Ga at 1.84 Å (4 O), In at 2.19 Å (5 O), In at 2.44 Å (5 O), In at 2.44 Å (6 O)", "from_the_defect_Å": 2.33, "in_the_perfect_film": "Ga at 1.84 Å (5 O), In at 2.10 Å (5 O), In at 2.52 Å (7 O), In at 2.57 Å (6 O)", "moved_from_there_Å": 0.17, "in_the_perfect_film_in_r²SCAN": {"C_Q_MHz": 2.98, "η": 0.65}, "C_Q_MHz": {"r²SCAN": 2.73, "LAK": -2.58, "HSE06": -2.82}, "η": {"r²SCAN": 0.97, "LAK": 0.98, "HSE06": 1.0}}, {"nucleus": "⁷¹Ga of atom 66", "is": "a metal with a share of the trapped electrons", "neighbours": "O at 1.91, 2.01, 2.09 and 2.29 Å; nearest metal Ga at 2.92 Å", "from_the_defect_Å": 1.55, "in_the_perfect_film": "O at 1.85, 1.86, 1.91, 1.95 and 2.29 Å; nearest metal Ga at 2.81 Å", "moved_from_there_Å": 0.33, "s_electrons_gained_in_r²SCAN": 0.11, "in_the_perfect_film_in_r²SCAN": {"C_Q_MHz": 19.6, "η": 0.78}, "C_Q_MHz": {"r²SCAN": 20.5, "LAK": 21.8, "HSE06": 21.2}, "η": {"r²SCAN": 0.74, "LAK": 0.65, "HSE06": 0.73}}, {"nucleus": "¹¹⁵In of atom 45", "is": "a metal with a share of the trapped electrons", "neighbours": "O at 2.14, 2.19, 2.23, 2.27 and 2.44 Å; nearest metal Ga at 3.14 Å", "from_the_defect_Å": 2.06, "in_the_perfect_film": "O at 2.12, 2.17, 2.18, 2.18, 2.24 and 2.57 Å; nearest metal Ga at 3.12 Å", "moved_from_there_Å": 0.13, "s_electrons_gained_in_r²SCAN": 0.05, "in_the_perfect_film_in_r²SCAN": {"C_Q_MHz": 188, "η": 0.79}, "C_Q_MHz": {"r²SCAN": 115, "LAK": 117, "HSE06": 122}, "η": {"r²SCAN": 1.0, "LAK": 0.9, "HSE06": 0.92}}], "other_atoms_within_4_Å": {"columns": "the atom (and its neighbours), its distance from the defect in Å, C_Q in MHz in the perfect film in r²SCAN, the same here in r²SCAN, LAK and HSE06, and η here in r²SCAN", "rows": ["Ga 57 (4 O, was 5 O) 2.22 23.0 35.6 35.8 36.8 0.28", "In 11 (6 O, was 7 O) 2.38 -239 -277 -276 -292 0.19", "O 94 (In2Ga2) 2.72 4.07 4.57 4.38 4.65 0.84", "O 79 (In2Ga) 2.80 5.58 5.32 4.98 5.64 0.85", "O 83 (In3Ga) 2.86 -2.35 -2.59 -2.37 -2.75 0.72", "O 177 (InGa2) 2.91 6.28 6.28 5.94 6.50 0.40", "O 125 (InGa3) 2.95 5.10 4.52 4.36 4.61 0.38", "O 142 (In3Ga) 3.05 -3.02 -2.84 -2.72 -2.88 0.93", "O 175 (InGa2) 3.07 4.97 5.00 4.61 5.28 0.84", "O 154 (In2Ga2) 3.22 2.71 2.22 2.15 2.41 0.93", "O 76 (In3Ga) 3.23 2.98 3.16 2.93 3.32 0.76", "O 127 (In3Ga) 3.30 -3.22 -2.93 -2.83 -3.05 0.78", "Ga 64 (5 O) 3.36 10.0 7.5 7.6 7.7 0.57", "Ga 54 (5 O) 3.52 -15.8 -15.2 -15.5 -15.8 0.26", "O 81 (In4) 3.65 -2.54 -2.45 -2.28 -2.52 0.94", "In 41 (5 O) 3.84 142 140 139 146 0.58"]}, "run_times": ["r²SCAN ground state, with core levels and field gradients, in VASP, 2 runs (179 to 180 atoms): 614 to 1,107 s each on 16 vCPUs (AMD EPYC).", "LAK ground state, with core levels and field gradients, in VASP (179 atoms): 1,174 s on 16 vCPUs (AMD EPYC).", "HSE06 ground state, with core levels and field gradients, in VASP (179 atoms): 3,681 s on 16 vCPUs (AMD EPYC)."]}